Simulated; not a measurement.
{"formula": "CrSbSe3", "space_group": "Pnma", "property": "a calculation that gave no result", "of": {"calculation": "magnetocrystalline anisotropy", "settings": {"functional": "r2SCAN", "self-consistent": false}}, "method": {"name": "magnetocrystalline anisotropy, for the crystal as relaxed in r²SCAN+rVV10", "program": "dft"}, "notes": ["The remaining notes are on the crystal's structure and ground state.", "Without a U, the gap in r²SCAN+rVV10 of a compound with moments on an open d shell can be several times too narrow.", "r²SCAN+rVV10 can choose the wrong magnetic order, or give one to a crystal that really has none."], "structure": {"cell": {"a": 9.248, "b": 3.802, "c": 13.365}, "sites": [["Cr", "4c", 0.1568, 0.25, 0.0442], ["Sb", "4c", 0.0295, 0.25, 0.6583], ["Se", "4c", 0.1729, 0.25, 0.4837], ["Se", "4c", 0.286, 0.25, 0.2128], ["Se", "4c", 0.4991, 0.25, 0.6076]], "relaxed_in": "r²SCAN+rVV10", "starting_structure": "a calculated one from the Materials Project"}, "ground_state": {"method": "r²SCAN+rVV10", "program": "dft", "energy_above_hull_meV_per_atom": 0, "magnetic_order": "ferromagnetic"}, "notes_on_the_results": {"notes": ["The anisotropy is not settled, since the spins' response to spin–orbit coupling comes out unstable. An unstable response may be the method's fault, or the calculated collinear order may be no minimum."]}, "run_times": {"this_calculation": ["r²SCAN single point with force-theorem magnetic anisotropy, stopped by an error, 3 runs (20 atoms, 32 k-points, spin-polarised): 75 s to 2.2 min each on 16 vCPUs (AMD EPYC), summing to 5.7 min."]}}